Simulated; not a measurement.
{"formula": "Mn3PtN", "space_group": "Pm-3m", "property": "altermagnetism and spin splitting", "method": {"name": "r²SCAN", "program": "dft", "known_error": "Its classing of a given order agreed with a second analysis for all 137 antiferromagnets in our tests, so it is as sure as the calculated order and structure."}, "notes": ["The values leave out spin–orbit coupling.", "The remaining notes are on the crystal's structure and ground state.", "r²SCAN can give a metal moments that are too large, or that the real one lacks, and can choose the wrong order.", "r²SCAN's large moments on Mn made several metals' volumes over 5% too large in our tests."], "caution": "The crystal's structure or ground state is in some doubt; see the notes after the results.", "values": {"is_altermagnet": false, "largest_spin_moment_within_a_sphere_μB": 3.39}, "structure": {"cell": {"a": 3.99}, "sites": [["Mn", "3c", 0, 0.5, 0.5], ["Pt", "1a", 0, 0, 0], ["N", "1b", 0.5, 0.5, 0.5]], "relaxed_in": "r²SCAN", "starting_structure": "a measured one from the Crystallography Open Database"}, "ground_state": {"method": "r²SCAN", "program": "dft", "energy_above_hull_meV_per_atom": 0, "magnetic_order": "antiferromagnetic"}, "notes_on_the_results": {"notes": ["In the calculated order, spins are opposed in 1/3 of the Mn–Mn pairs at 2.82 Å and in 1/3 at 3.99 Å. The real crystal's pattern can be another.", "It isn't an altermagnet, since a translation takes one spin's atoms to the other's, which makes the two spins' bands the same at every k-point. None of the orders that were searched is one.", "The remaining notes are on the crystal's structure and ground state.", "In its magnetic order, a distortion strains the crystal by up to 2.1% and shifts atoms by up to 0.03 Å, which is averaged out in the structure that is given."]}}